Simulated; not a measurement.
{"material": "amorphous Si₀.₈Dy₀.₂O₁.₉ on 4H-SiC", "family": "amorphous insulators on GaN and silicon carbide", "design": {"channel": "4H-SiC", "host": "Si", "guest": "Dy", "share": 0.2, "nitrogen": 0}, "what": "one periodic stack of amorphous Si₀.₈Dy₀.₂O₁.₉ and 4H-SiC(0001), with two interfaces", "formula": "Dy8C120H24O88Si152", "method": "Quenched from the melt with the learned potential PET-MAD, and partly relaxed in r²SCAN (our DFT code) with the channel's inner planes held. The barriers use this stack's line-up, HSE06 edges for the channel, and dielectric-dependent PBE0 edges for the vibrating glass. The channel is two mirrored halves, whose backs are capped with hydrogen and face each other across a gap.", "check_against_measurements": {"summary": "Barriers for holes were compared with 18 photoemission values from three groups, mostly of simple oxides on GaN. A change of insulator within one group's values was 0.63 eV off, against 1.03 eV for predicting no change, but among the metal oxides alone it was hardly better than predicting no change. Barriers for electrons failed the same check (1.6 eV off, no better than no change), and oxynitrides, the interface's own dipole and the other properties are unchecked.", "properties": {"barrier for holes": {"bar": "missed, with an error in a change of 0.63 eV, where 0.5 was allowed and predicting no change gives 1.03", "least_change_taken_as_resolved": "0.65 eV"}}, "failed": {"barrier for electrons": "an error in a change of 1.63 eV, against a bar of 0.50 and 1.60 for predicting no change"}}, "known_limit": "Against 12 measured cases on GaN and SiC, ten of this method's conduction edges were within about 0.8 eV, as often high as low. MgO's was about 3 eV too low, and that of an oxide of Al and Ti 1.5 eV too high. So a change in the barrier for electrons between insulators was no better than predicting none. Where our DFT code holds a lanthanide's 4f shell in the core, it uses pslibrary's PAW files with an added f projector. That projector was set by agreement with VASP, so a repeat in VASP isn't wholly independent.", "caveats": ["The learned potential treated Dy as Y. DFT has Dy with its 4f shell in the core, so the edges leave out any 4f levels.", "By our own rule, a cell is partly crystallised if its cations' strongest Bragg peak is over half a perfect crystal's. Glassy ones have 0.15 to 0.4 of it, and some lie between.", "The hybrid's gaps of these glasses can miss those of real films by about 2 eV either way. Silica's is 9.9 eV against a measured 8.9 (Afanas'ev and Stesmans, 2000), and MgO's barriers on GaN are 2.3 eV for holes and 0.1 for electrons, against a measured 1.2 and 2.8 (Supardan and colleagues, 2019)."], "against_photoemission": "This very pair wasn't compared. In the check's SiO₂ on 4H-SiC, the insulator's conduction edge over the channel's valence edge is 0.13 eV above one group's measured value, and the barrier for holes is 0.88 eV above one group's measured value. This design may miss by another amount.", "quench_ps": 13.8, "partly_crystallised": false, "strongest_bragg_peak_of_the_cations": 0.198, "barriers_ev": {"electrons": 2.217, "holes": 2.915}, "r2scan_gap_at_one_k_point_ev": 2.873, "largest_force_left_ev_angstrom": 0.075, "structure_from_learned_potential": {"lattice_angstrom": [[9.228, 5.328, 0.0], [-9.228, 5.328, 0.0], [0.0, 0.0, 47.353]], "sites_fractional": [["Si", 0.0011, 0.5061, 0.5801], ["Si", 0.1671, 0.8351, 0.577], ["Si", 0.0052, 0.012, 0.5779], ["Si", 0.1713, 0.3406, 0.5789], ["Si", 0.3326, 0.6684, 0.5779], ["Si", 0.3346, 0.1697, 0.5767], ["Si", 0.4975, 0.5036, 0.5779], ["Si", 0.6638, 0.8318, 0.5776], ["Si", 0.4985, 0.0037, 0.5781], ["Si", 0.6729, 0.3445, 0.5825], ["Si", 0.8304, 0.6733, 0.579], ["Si", 0.8312, 0.1614, 0.5796], ["C", 0.1673, 0.6692, 0.5649], ["C", 0.3331, 0.0021, 0.5636], ["C", 0.1708, 0.1746, 0.5645], ["C", 0.3334, 0.5038, 0.5639], ["C", 0.4998, 0.8371, 0.5656], ["C", 0.5041, 0.338, 0.5667], ["C", 0.6642, 0.6671, 0.5644], ["C", 0.8325, 0.9988, 0.5647], ["C", 0.6686, 0.1727, 0.5677], ["C", 0.8344, 0.5065, 0.5665], ["C", 0.0006, 0.839, 0.5663], ["C", 0.9987, 0.3339, 0.5674], ["Si", 0.1667, 0.6667, 0.5254], ["Si", 0.3332, 1.0, 0.5247], ["Si", 0.1674, 0.1683, 0.5251], ["Si", 0.3331, 0.5004, 0.5249], ["Si", 0.4998, 0.8339, 0.5255], ["Si", 0.5016, 0.3345, 0.526], ["Si", 0.6661, 0.6664, 0.5251], ["Si", 0.8331, 0.9997, 0.5253], ["Si", 0.6673, 0.1686, 0.5265], ["Si", 0.833, 0.5007, 0.5263], ["Si", 0.9998, 0.8341, 0.5257], ["Si", 0.9996, 0.3333, 0.5264], ["C", 0.1667, 0.5, 0.5124], ["C", 0.3333, 0.8333, 0.5124], ["C", 0.1667, 1.0, 0.5124], ["C", 0.3333, 0.3333, 0.5124], ["C", 0.5, 0.6667, 0.5124], ["C", 0.5, 0.1667, 0.5124], ["C", 0.6667, 0.5, 0.5124], ["C", 0.8333, 0.8333, 0.5124], ["C", 0.6667, 1.0, 0.5124], ["C", 0.8333, 0.3333, 0.5124], ["C", 0.0, 0.6667, 0.5124], ["C", 0.0, 0.1667, 0.5124], ["Si", 0.1667, 0.5, 0.4724], ["Si", 0.3333, 0.8333, 0.4724], ["Si", 0.1667, 1.0, 0.4724], ["Si", 0.3333, 0.3333, 0.4724], ["Si", 0.5, 0.6667, 0.4724], ["Si", 0.5, 0.1667, 0.4724], ["Si", 0.6667, 0.5, 0.4724], ["Si", 0.8333, 0.8333, 0.4724], ["Si", 0.6667, 1.0, 0.4724], ["Si", 0.8333, 0.3333, 0.4724], ["Si", 0.0, 0.6667, 0.4724], ["Si", 0.0, 0.1667, 0.4724], ["C", 0.1667, 0.6667, 0.4591], ["C", 0.3333, 0.0, 0.4591], ["C", 0.1667, 0.1667, 0.4591], ["C", 0.3333, 0.5, 0.4591], ["C", 0.5, 0.8333, 0.4591], ["C", 0.5, 0.3333, 0.4591], ["C", 0.6667, 0.6667, 0.4591], ["C", 0.8333, 0.0, 0.4591], ["C", 0.6667, 0.1667, 0.4591], ["C", 0.8333, 0.5, 0.4591], ["C", 0.0, 0.8333, 0.4591], ["C", 0.0, 0.3333, 0.4591], ["Si", 0.1667, 0.6667, 0.4192], ["Si", 0.3333, 0.0, 0.4192], ["Si", 0.1667, 0.1667, 0.4192], ["Si", 0.3333, 0.5, 0.4192], ["Si", 0.5, 0.8333, 0.4192], ["Si", 0.5, 0.3333, 0.4192], ["Si", 0.6667, 0.6667, 0.4192], ["Si", 0.8333, 0.0, 0.4192], ["Si", 0.6667, 0.1667, 0.4192], ["Si", 0.8333, 0.5, 0.4192], ["Si", 0.0, 0.8333, 0.4192], ["Si", 0.0, 0.3333, 0.4192], ["C", 1.0, 0.5, 0.406], ["C", 0.1667, 0.8333, 0.406], ["C", 0.0, 0.0, 0.406], ["C", 0.1667, 0.3333, 0.406], ["C", 0.3333, 0.6667, 0.406], ["C", 0.3333, 0.1667, 0.406], ["C", 0.5, 0.5, 0.406], ["C", 0.6667, 0.8333, 0.406], ["C", 0.5, 1.0, 0.406], ["C", 0.6667, 0.3333, 0.406], ["C", 0.8333, 0.6667, 0.406], ["C", 0.8333, 0.1667, 0.406], ["Si", 1.0, 0.5, 0.366], ["Si", 0.1667, 0.8333, 0.366], ["Si", 0.0, 0.0, 0.366], ["Si", 0.1667, 0.3333, 0.366], ["Si", 0.3333, 0.6667, 0.366], ["Si", 0.3333, 0.1667, 0.366], ["Si", 0.5, 0.5, 0.366], ["Si", 0.6667, 0.8333, 0.366], ["Si", 0.5, 1.0, 0.366], ["Si", 0.6667, 0.3333, 0.366], ["Si", 0.8333, 0.6667, 0.366], ["Si", 0.8333, 0.1667, 0.366], ["C", 0.1667, 0.6667, 0.3527], ["C", 0.3333, 0.0, 0.3527], ["C", 0.1667, 0.1667, 0.3527], ["C", 0.3333, 0.5, 0.3527], ["C", 0.5, 0.8333, 0.3527], ["C", 0.5, 0.3333, 0.3527], ["C", 0.6667, 0.6667, 0.3527], ["C", 0.8333, 0.0, 0.3527], ["C", 0.6667, 0.1667, 0.3527], ["C", 0.8333, 0.5, 0.3527], ["C", 0.0, 0.8333, 0.3527], ["C", 0.0, 0.3333, 0.3527], ["H", 0.1667, 0.6667, 0.3301], ["H", 0.3333, 0.0, 0.3301], ["H", 0.1667, 0.1667, 0.3301], ["H", 0.3333, 0.5, 0.3301], ["H", 0.5, 0.8333, 0.3301], ["H", 0.5, 0.3333, 0.3301], ["H", 0.6667, 0.6667, 0.3301], ["H", 0.8333, 0.0, 0.3301], ["H", 0.6667, 0.1667, 0.3301], ["H", 0.8333, 0.5, 0.3301], ["H", 0.0, 0.8333, 0.3301], ["H", 0.0, 0.3333, 0.3301], ["Si", 0.0008, 0.5004, 0.9998], ["Si", 0.1747, 0.8339, 0.9988], ["Si", 0.0027, 0.9979, 0.9992], ["Si", 0.1661, 0.3335, 0.0008], ["Si", 0.3316, 0.6631, 0.0011], ["Si", 0.3327, 0.1676, 0.001], ["Si", 0.5018, 0.5063, 0.0004], ["Si", 0.6656, 0.8313, 0.001], ["Si", 0.5001, 0.0012, 0.0005], ["Si", 0.6638, 0.3391, 0.9982], ["Si", 0.83, 0.6726, 0.9994], ["Si", 0.8322, 0.1652, 0.9982], ["C", 0.1666, 0.6663, 0.0136], ["C", 0.3342, 0.0012, 0.0137], ["C", 0.1651, 0.1667, 0.0132], ["C", 0.333, 0.4988, 0.0141], ["C", 0.4984, 0.8329, 0.0132], ["C", 0.4992, 0.3363, 0.013], ["C", 0.6663, 0.6679, 0.0152], ["C", 0.8348, 0.0005, 0.0122], ["C", 0.6677, 0.1706, 0.0115], ["C", 0.8335, 0.5031, 0.0113], ["C", 0.0045, 0.8327, 0.012], ["C", 0.9971, 0.3315, 0.013], ["Si", 0.1664, 0.6668, 0.0533], ["Si", 0.3332, 0.9998, 0.0533], ["Si", 0.1661, 0.1666, 0.0532], ["Si", 0.3335, 0.4998, 0.0536], ["Si", 0.4994, 0.8329, 0.0532], ["Si", 0.5002, 0.3341, 0.053], ["Si", 0.6666, 0.6667, 0.0539], ["Si", 0.834, 0.0004, 0.0527], ["Si", 0.6672, 0.1679, 0.0525], ["Si", 0.8332, 0.5006, 0.0524], ["Si", 0.001, 0.833, 0.0526], ["Si", 0.999, 0.3326, 0.053], ["C", 0.1667, 0.5, 0.0664], ["C", 0.3333, 0.8333, 0.0664], ["C", 0.1667, 1.0, 0.0664], ["C", 0.3333, 0.3333, 0.0664], ["C", 0.5, 0.6667, 0.0664], ["C", 0.5, 0.1667, 0.0664], ["C", 0.6667, 0.5, 0.0664], ["C", 0.8333, 0.8333, 0.0664], ["C", 0.6667, 1.0, 0.0664], ["C", 0.8333, 0.3333, 0.0664], ["C", 0.0, 0.6667, 0.0664], ["C", 0.0, 0.1667, 0.0664], ["Si", 0.1667, 0.5, 0.1063], ["Si", 0.3333, 0.8333, 0.1063], ["Si", 0.1667, 1.0, 0.1063], ["Si", 0.3333, 0.3333, 0.1063], ["Si", 0.5, 0.6667, 0.1063], ["Si", 0.5, 0.1667, 0.1063], ["Si", 0.6667, 0.5, 0.1063], ["Si", 0.8333, 0.8333, 0.1063], ["Si", 0.6667, 1.0, 0.1063], ["Si", 0.8333, 0.3333, 0.1063], ["Si", 0.0, 0.6667, 0.1063], ["Si", 0.0, 0.1667, 0.1063], ["C", 0.1667, 0.6667, 0.1197], ["C", 0.3333, 0.0, 0.1197], ["C", 0.1667, 0.1667, 0.1197], ["C", 0.3333, 0.5, 0.1197], ["C", 0.5, 0.8333, 0.1197], ["C", 0.5, 0.3333, 0.1197], ["C", 0.6667, 0.6667, 0.1197], ["C", 0.8333, 0.0, 0.1197], ["C", 0.6667, 0.1667, 0.1197], ["C", 0.8333, 0.5, 0.1197], ["C", 0.0, 0.8333, 0.1197], ["C", 0.0, 0.3333, 0.1197], ["Si", 0.1667, 0.6667, 0.1595], ["Si", 0.3333, 0.0, 0.1595], ["Si", 0.1667, 0.1667, 0.1595], ["Si", 0.3333, 0.5, 0.1595], ["Si", 0.5, 0.8333, 0.1595], ["Si", 0.5, 0.3333, 0.1595], ["Si", 0.6667, 0.6667, 0.1595], ["Si", 0.8333, 0.0, 0.1595], ["Si", 0.6667, 0.1667, 0.1595], ["Si", 0.8333, 0.5, 0.1595], ["Si", 0.0, 0.8333, 0.1595], ["Si", 0.0, 0.3333, 0.1595], ["C", 1.0, 0.5, 0.1727], ["C", 0.1667, 0.8333, 0.1727], ["C", 0.0, 0.0, 0.1727], ["C", 0.1667, 0.3333, 0.1727], ["C", 0.3333, 0.6667, 0.1727], ["C", 0.3333, 0.1667, 0.1727], ["C", 0.5, 0.5, 0.1727], ["C", 0.6667, 0.8333, 0.1727], ["C", 0.5, 1.0, 0.1727], ["C", 0.6667, 0.3333, 0.1727], ["C", 0.8333, 0.6667, 0.1727], ["C", 0.8333, 0.1667, 0.1727], ["Si", 1.0, 0.5, 0.2127], ["Si", 0.1667, 0.8333, 0.2127], ["Si", 0.0, 0.0, 0.2127], ["Si", 0.1667, 0.3333, 0.2127], ["Si", 0.3333, 0.6667, 0.2127], ["Si", 0.3333, 0.1667, 0.2127], ["Si", 0.5, 0.5, 0.2127], ["Si", 0.6667, 0.8333, 0.2127], ["Si", 0.5, 1.0, 0.2127], ["Si", 0.6667, 0.3333, 0.2127], ["Si", 0.8333, 0.6667, 0.2127], ["Si", 0.8333, 0.1667, 0.2127], ["C", 0.1667, 0.6667, 0.226], ["C", 0.3333, 0.0, 0.226], ["C", 0.1667, 0.1667, 0.226], ["C", 0.3333, 0.5, 0.226], ["C", 0.5, 0.8333, 0.226], ["C", 0.5, 0.3333, 0.226], ["C", 0.6667, 0.6667, 0.226], ["C", 0.8333, 0.0, 0.226], ["C", 0.6667, 0.1667, 0.226], ["C", 0.8333, 0.5, 0.226], ["C", 0.0, 0.8333, 0.226], ["C", 0.0, 0.3333, 0.226], ["H", 0.1667, 0.6667, 0.2486], ["H", 0.3333, 0.0, 0.2486], ["H", 0.1667, 0.1667, 0.2486], ["H", 0.3333, 0.5, 0.2486], ["H", 0.5, 0.8333, 0.2486], ["H", 0.5, 0.3333, 0.2486], ["H", 0.6667, 0.6667, 0.2486], ["H", 0.8333, 0.0, 0.2486], ["H", 0.6667, 0.1667, 0.2486], ["H", 0.8333, 0.5, 0.2486], ["H", 0.0, 0.8333, 0.2486], ["H", 0.0, 0.3333, 0.2486], ["Si", 0.55, 0.8492, 0.9087], ["Dy", 0.1404, 0.2835, 0.8299], ["O", 0.3406, 0.0298, 0.7868], ["O", 0.482, 0.5121, 0.6126], ["O", 0.114, 0.4447, 0.797], ["O", 0.0725, 0.1823, 0.7366], ["O", 0.9012, 0.8773, 0.7855], ["O", 0.3998, 0.0707, 0.7024], ["O", 0.3984, 0.8146, 0.9238], ["O", 0.8979, 0.6481, 0.8622], ["Si", 0.5027, 0.3334, 0.8366], ["Si", 0.6243, 0.3933, 0.9321], ["O", 0.6181, 0.6241, 0.7899], ["Si", 0.168, 0.496, 0.9534], ["O", 0.6398, 0.2941, 0.723], ["O", 0.3679, 0.673, 0.8045], ["Si", 0.8198, 0.1144, 0.9303], ["O", 0.3099, 0.6372, 0.9666], ["O", 0.6861, 0.3682, 0.6171], ["O", 0.7086, 0.3393, 0.9128], ["O", 0.1584, 0.0033, 0.7465], ["Dy", 0.6763, 0.4288, 0.7577], ["O", 0.3522, 0.0282, 0.9235], ["O", 0.1195, 0.3481, 0.8702], ["O", 0.5838, 0.3052, 0.6692], ["O", 0.3552, 0.2777, 0.7369], ["O", 0.5339, 0.8282, 0.8753], ["Si", 0.2422, 0.9911, 0.6863], ["O", 0.8922, 0.2225, 0.7094], ["O", 0.016, 0.992, 0.9653], ["O", 0.8445, 0.3417, 0.6586], ["Si", 0.3886, 0.4456, 0.7377], ["O", 0.1197, 0.519, 0.6789], ["O", 0.0966, 0.8288, 0.6856], ["O", 0.8719, 0.2276, 0.8048], ["O", 0.21, 0.8372, 0.9642], ["O", 0.8138, 0.6906, 0.6131], ["Dy", 0.7158, 0.2418, 0.8778], ["O", 0.199, 0.3653, 0.6134], ["O", 0.9858, 0.0595, 0.8298], ["O", 0.1848, 0.8511, 0.612], ["Si", 0.0153, 0.9849, 0.9311], ["O", 0.6791, 0.564, 0.9244], ["O", 0.1661, 0.6898, 0.8506], ["O", 0.3046, 0.8772, 0.7394], ["O", 0.1802, 0.0991, 0.695], ["Si", 0.0533, 0.3926, 0.8955], ["O", 0.6608, 0.0303, 0.9143], ["O", 0.9299, 0.1555, 0.6616], ["Si", 0.9294, 0.7399, 0.7775], ["O", 0.3304, 0.6501, 0.6125], ["O", 0.6545, 0.8145, 0.6121], ["O", 0.33, 0.1478, 0.6109], ["Si", 0.9987, 0.582, 0.8556], ["O", 0.3082, 0.9995, 0.6554], ["O", 0.514, 0.8167, 0.7472], ["O", 0.1661, 0.3515, 0.9661], ["O", 0.1681, 0.4899, 0.9196], ["Si", 0.497, 0.1102, 0.8019], ["Si", 0.9071, 0.0626, 0.6336], ["Dy", 0.6822, 0.7797, 0.7552], ["O", 0.3396, 0.2963, 0.8335], ["O", 0.7701, 0.7854, 0.8357], ["Dy", 0.7942, 0.723, 0.8881], ["O", 0.6156, 0.1165, 0.7792], ["O", 0.3519, 0.5327, 0.6597], ["O", 0.0977, 0.7877, 0.7789], ["Si", 0.7059, 0.6313, 0.8174], ["O", 0.8271, 0.1586, 0.9631], ["O", 0.169, 0.1228, 0.921], ["Si", 0.3577, 0.7613, 0.7346], ["O", 0.9658, 0.4685, 0.8824], ["O", 0.6542, 0.1134, 0.6834], ["O", 0.9107, 0.2537, 0.9097], ["O", 0.5159, 0.5336, 0.966], ["O", 0.8369, 0.568, 0.6622], ["O", 0.0206, 0.054, 0.6116], ["O", 0.6595, 0.6663, 0.6623], ["Si", 0.2769, 0.5546, 0.6882], ["Si", 0.8297, 0.2098, 0.6778], ["O", 0.8421, 0.9341, 0.7162], ["O", 0.7207, 0.951, 0.8033], ["Si", 0.9038, 0.1007, 0.7274], ["Dy", 0.851, 0.7633, 0.69], ["Si", 0.8544, 0.9286, 0.8151], ["O", 0.8097, 0.0702, 0.7562], ["O", 0.4996, 0.0266, 0.8294], ["Si", 0.1963, 0.1455, 0.7283], ["O", 0.5485, 0.2624, 0.8609], ["O", 0.5476, 0.2849, 0.8053], ["Si", 0.7519, 0.0961, 0.7856], ["O", 0.3554, 0.7199, 0.7013], ["O", 0.9227, 0.4547, 0.8307], ["Si", 0.7319, 0.4003, 0.6512], ["O", 0.0242, 0.4984, 0.9653], ["O", 0.3287, 0.4571, 0.7689], ["O", 0.9743, 0.8403, 0.9143], ["O", 0.8846, 0.013, 0.9223], ["Si", 0.567, 0.1952, 0.6957], ["O", 0.494, 0.9959, 0.9662], ["O", 0.2943, 0.4562, 0.7122], ["O", 0.6127, 0.5092, 0.8403], ["Si", 0.7274, 0.7486, 0.6338], ["Si", 0.6542, 0.6738, 0.9495], ["Si", 0.2695, 0.5613, 0.7811], ["Si", 0.2312, 0.9248, 0.7631], ["Si", 0.3583, 0.9117, 0.9445], ["O", 0.8551, 0.9031, 0.6486], ["Si", 0.3247, 0.1591, 0.9331], ["O", 0.8702, 0.4314, 0.7729], ["O", 0.4722, 0.0013, 0.6124], ["O", 0.0099, 0.528, 0.6133], ["Si", 0.3282, 0.0046, 0.6229], ["O", 0.2346, 0.6238, 0.7529], ["O", 0.8462, 0.6276, 0.8035], ["Dy", 0.0637, 0.6393, 0.6526], ["O", 0.4541, 0.312, 0.9229], ["O", 0.846, 0.6801, 0.7475], ["O", 0.5613, 0.5509, 0.7348], ["O", 0.8205, 0.1216, 0.6135], ["Dy", 0.3892, 0.7992, 0.8407], ["O", 0.653, 0.3563, 0.9642], ["O", 0.62, 0.7477, 0.9189], ["O", 0.3265, 0.1625, 0.9671], ["Si", 0.9416, 0.4041, 0.7995], ["O", 0.6588, 0.816, 0.967], ["O", 0.8048, 0.6891, 0.966], ["Si", 0.3396, 0.5124, 0.6264]]}, "structure_after_r2scan": {"lattice_angstrom": [[9.228, 5.328, 0.0], [-9.228, 5.328, 0.0], [0.0, 0.0, 47.353]], "sites_fractional": [["Si", 0.9999, 0.5023, 0.5802], ["Si", 0.1658, 0.832, 0.5769], ["Si", 0.004, 0.0086, 0.578], ["Si", 0.1703, 0.3376, 0.5789], ["Si", 0.3316, 0.666, 0.5778], ["Si", 0.3331, 0.1662, 0.5773], ["Si", 0.4971, 0.5011, 0.5778], ["Si", 0.6636, 0.8297, 0.5774], ["Si", 0.4984, 0.0007, 0.578], ["Si", 0.671, 0.3396, 0.5826], ["Si", 0.8295, 0.6696, 0.5788], ["Si", 0.831, 0.159, 0.5798], ["C", 0.166, 0.6662, 0.5651], ["C", 0.3325, 0.9997, 0.5637], ["C", 0.17, 0.1716, 0.5649], ["C", 0.3328, 0.5014, 0.564], ["C", 0.4992, 0.8344, 0.5656], ["C", 0.5026, 0.3349, 0.5671], ["C", 0.6638, 0.6649, 0.5644], ["C", 0.832, 0.9968, 0.5648], ["C", 0.6683, 0.1699, 0.5678], ["C", 0.8329, 0.5028, 0.5667], ["C", 0.9995, 0.8362, 0.5663], ["C", 0.9981, 0.3313, 0.5674], ["Si", 0.1665, 0.6662, 0.5254], ["Si", 0.3331, 0.9997, 0.5248], ["Si", 0.1673, 0.1679, 0.5253], ["Si", 0.333, 0.5, 0.525], ["Si", 0.4996, 0.8334, 0.5255], ["Si", 0.5012, 0.3338, 0.5262], ["Si", 0.666, 0.666, 0.5251], ["Si", 0.8331, 0.9993, 0.5253], ["Si", 0.6674, 0.1681, 0.5265], ["Si", 0.8327, 0.5, 0.5264], ["Si", 0.9996, 0.8338, 0.5258], ["Si", 0.9995, 0.3327, 0.5265], ["C", 0.1667, 0.5, 0.5124], ["C", 0.3333, 0.8333, 0.5124], ["C", 0.1667, 1.0, 0.5124], ["C", 0.3333, 0.3333, 0.5124], ["C", 0.5, 0.6667, 0.5124], ["C", 0.5, 0.1667, 0.5124], ["C", 0.6667, 0.5, 0.5124], ["C", 0.8333, 0.8333, 0.5124], ["C", 0.6667, 1.0, 0.5124], ["C", 0.8333, 0.3333, 0.5124], ["C", 0.0, 0.6667, 0.5124], ["C", 0.0, 0.1667, 0.5124], ["Si", 0.1667, 0.5, 0.4724], ["Si", 0.3333, 0.8333, 0.4724], ["Si", 0.1667, 1.0, 0.4724], ["Si", 0.3333, 0.3333, 0.4724], ["Si", 0.5, 0.6667, 0.4724], ["Si", 0.5, 0.1667, 0.4724], ["Si", 0.6667, 0.5, 0.4724], ["Si", 0.8333, 0.8333, 0.4724], ["Si", 0.6667, 1.0, 0.4724], ["Si", 0.8333, 0.3333, 0.4724], ["Si", 0.0, 0.6667, 0.4724], ["Si", 0.0, 0.1667, 0.4724], ["C", 0.1667, 0.6667, 0.4591], ["C", 0.3333, 0.0, 0.4591], ["C", 0.1667, 0.1667, 0.4591], ["C", 0.3333, 0.5, 0.4591], ["C", 0.5, 0.8333, 0.4591], ["C", 0.5, 0.3333, 0.4591], ["C", 0.6667, 0.6667, 0.4591], ["C", 0.8333, 0.0, 0.4591], ["C", 0.6667, 0.1667, 0.4591], ["C", 0.8333, 0.5, 0.4591], ["C", 0.0, 0.8333, 0.4591], ["C", 0.0, 0.3333, 0.4591], ["Si", 0.1667, 0.6667, 0.4192], ["Si", 0.3333, 0.0, 0.4192], ["Si", 0.1667, 0.1667, 0.4192], ["Si", 0.3333, 0.5, 0.4192], ["Si", 0.5, 0.8333, 0.4192], ["Si", 0.5, 0.3333, 0.4192], ["Si", 0.6667, 0.6667, 0.4192], ["Si", 0.8333, 0.0, 0.4192], ["Si", 0.6667, 0.1667, 0.4192], ["Si", 0.8333, 0.5, 0.4192], ["Si", 0.0, 0.8333, 0.4192], ["Si", 0.0, 0.3333, 0.4192], ["C", 1.0, 0.5, 0.406], ["C", 0.1667, 0.8333, 0.406], ["C", 0.0, 0.0, 0.406], ["C", 0.1667, 0.3333, 0.406], ["C", 0.3333, 0.6667, 0.406], ["C", 0.3333, 0.1667, 0.406], ["C", 0.5, 0.5, 0.406], ["C", 0.6667, 0.8333, 0.406], ["C", 0.5, 1.0, 0.406], ["C", 0.6667, 0.3333, 0.406], ["C", 0.8333, 0.6667, 0.406], ["C", 0.8333, 0.1667, 0.406], ["Si", 1.0, 0.5, 0.366], ["Si", 0.1667, 0.8333, 0.366], ["Si", 0.0, 0.0, 0.366], ["Si", 0.1667, 0.3333, 0.366], ["Si", 0.3333, 0.6667, 0.366], ["Si", 0.3333, 0.1667, 0.366], ["Si", 0.5, 0.5, 0.366], ["Si", 0.6667, 0.8333, 0.366], ["Si", 0.5, 1.0, 0.366], ["Si", 0.6667, 0.3333, 0.366], ["Si", 0.8333, 0.6667, 0.366], ["Si", 0.8333, 0.1667, 0.366], ["C", 0.1667, 0.6667, 0.3527], ["C", 0.3333, 0.0, 0.3527], ["C", 0.1667, 0.1667, 0.3527], ["C", 0.3333, 0.5, 0.3527], ["C", 0.5, 0.8333, 0.3527], ["C", 0.5, 0.3333, 0.3527], ["C", 0.6667, 0.6667, 0.3527], ["C", 0.8333, 0.0, 0.3527], ["C", 0.6667, 0.1667, 0.3527], ["C", 0.8333, 0.5, 0.3527], ["C", 0.0, 0.8333, 0.3527], ["C", 0.0, 0.3333, 0.3527], ["H", 0.1667, 0.6667, 0.3301], ["H", 0.3333, 0.0, 0.3301], ["H", 0.1667, 0.1667, 0.3301], ["H", 0.3333, 0.5, 0.3301], ["H", 0.5, 0.8333, 0.3301], ["H", 0.5, 0.3333, 0.3301], ["H", 0.6667, 0.6667, 0.3301], ["H", 0.8333, 0.0, 0.3301], ["H", 0.6667, 0.1667, 0.3301], ["H", 0.8333, 0.5, 0.3301], ["H", 0.0, 0.8333, 0.3301], ["H", 0.0, 0.3333, 0.3301], ["Si", 0.0008, 0.499, 0.9999], ["Si", 0.1749, 0.8327, 0.999], ["Si", 0.0035, 0.9964, 0.9996], ["Si", 0.1661, 0.3323, 0.0009], ["Si", 0.3311, 0.6616, 0.0012], ["Si", 0.3332, 0.1667, 0.0009], ["Si", 0.5015, 0.5044, 0.0007], ["Si", 0.6653, 0.83, 0.001], ["Si", 0.5001, 1.0, 0.0007], ["Si", 0.6638, 0.3371, 0.9986], ["Si", 0.8299, 0.6712, 0.9996], ["Si", 0.8329, 0.1629, 0.9991], ["C", 0.1664, 0.6652, 0.0137], ["C", 0.3345, 0.0008, 0.0137], ["C", 0.1658, 0.1658, 0.0131], ["C", 0.3332, 0.4977, 0.0142], ["C", 0.4985, 0.8319, 0.0132], ["C", 0.4992, 0.3349, 0.0131], ["C", 0.666, 0.6667, 0.0152], ["C", 0.835, 0.9982, 0.0125], ["C", 0.668, 0.1691, 0.0117], ["C", 0.8336, 0.502, 0.0113], ["C", 0.0044, 0.8311, 0.0122], ["C", 0.9972, 0.3303, 0.0132], ["Si", 0.1663, 0.6666, 0.0532], ["Si", 0.3331, 0.9997, 0.0533], ["Si", 0.1662, 0.1666, 0.0531], ["Si", 0.3336, 0.4995, 0.0535], ["Si", 0.4993, 0.8325, 0.0532], ["Si", 0.4999, 0.3338, 0.053], ["Si", 0.6664, 0.6665, 0.0538], ["Si", 0.8339, 0.9997, 0.0528], ["Si", 0.6671, 0.1676, 0.0525], ["Si", 0.8334, 0.5005, 0.0524], ["Si", 0.001, 0.8325, 0.0526], ["Si", 0.999, 0.3324, 0.053], ["C", 0.1667, 0.5, 0.0664], ["C", 0.3333, 0.8333, 0.0664], ["C", 0.1667, 1.0, 0.0664], ["C", 0.3333, 0.3333, 0.0664], ["C", 0.5, 0.6667, 0.0664], ["C", 0.5, 0.1667, 0.0664], ["C", 0.6667, 0.5, 0.0664], ["C", 0.8333, 0.8333, 0.0664], ["C", 0.6667, 1.0, 0.0664], ["C", 0.8333, 0.3333, 0.0664], ["C", 0.0, 0.6667, 0.0664], ["C", 0.0, 0.1667, 0.0664], ["Si", 0.1667, 0.5, 0.1063], ["Si", 0.3333, 0.8333, 0.1063], ["Si", 0.1667, 1.0, 0.1063], ["Si", 0.3333, 0.3333, 0.1063], ["Si", 0.5, 0.6667, 0.1063], ["Si", 0.5, 0.1667, 0.1063], ["Si", 0.6667, 0.5, 0.1063], ["Si", 0.8333, 0.8333, 0.1063], ["Si", 0.6667, 1.0, 0.1063], ["Si", 0.8333, 0.3333, 0.1063], ["Si", 0.0, 0.6667, 0.1063], ["Si", 0.0, 0.1667, 0.1063], ["C", 0.1667, 0.6667, 0.1197], ["C", 0.3333, 0.0, 0.1197], ["C", 0.1667, 0.1667, 0.1197], ["C", 0.3333, 0.5, 0.1197], ["C", 0.5, 0.8333, 0.1197], ["C", 0.5, 0.3333, 0.1197], ["C", 0.6667, 0.6667, 0.1197], ["C", 0.8333, 0.0, 0.1197], ["C", 0.6667, 0.1667, 0.1197], ["C", 0.8333, 0.5, 0.1197], ["C", 0.0, 0.8333, 0.1197], ["C", 0.0, 0.3333, 0.1197], ["Si", 0.1667, 0.6667, 0.1595], ["Si", 0.3333, 0.0, 0.1595], ["Si", 0.1667, 0.1667, 0.1595], ["Si", 0.3333, 0.5, 0.1595], ["Si", 0.5, 0.8333, 0.1595], ["Si", 0.5, 0.3333, 0.1595], ["Si", 0.6667, 0.6667, 0.1595], ["Si", 0.8333, 0.0, 0.1595], ["Si", 0.6667, 0.1667, 0.1595], ["Si", 0.8333, 0.5, 0.1595], ["Si", 0.0, 0.8333, 0.1595], ["Si", 0.0, 0.3333, 0.1595], ["C", 1.0, 0.5, 0.1727], ["C", 0.1667, 0.8333, 0.1727], ["C", 0.0, 0.0, 0.1727], ["C", 0.1667, 0.3333, 0.1727], ["C", 0.3333, 0.6667, 0.1727], ["C", 0.3333, 0.1667, 0.1727], ["C", 0.5, 0.5, 0.1727], ["C", 0.6667, 0.8333, 0.1727], ["C", 0.5, 1.0, 0.1727], ["C", 0.6667, 0.3333, 0.1727], ["C", 0.8333, 0.6667, 0.1727], ["C", 0.8333, 0.1667, 0.1727], ["Si", 1.0, 0.5, 0.2127], ["Si", 0.1667, 0.8333, 0.2127], ["Si", 0.0, 0.0, 0.2127], ["Si", 0.1667, 0.3333, 0.2127], ["Si", 0.3333, 0.6667, 0.2127], ["Si", 0.3333, 0.1667, 0.2127], ["Si", 0.5, 0.5, 0.2127], ["Si", 0.6667, 0.8333, 0.2127], ["Si", 0.5, 1.0, 0.2127], ["Si", 0.6667, 0.3333, 0.2127], ["Si", 0.8333, 0.6667, 0.2127], ["Si", 0.8333, 0.1667, 0.2127], ["C", 0.1667, 0.6667, 0.226], ["C", 0.3333, 0.0, 0.226], ["C", 0.1667, 0.1667, 0.226], ["C", 0.3333, 0.5, 0.226], ["C", 0.5, 0.8333, 0.226], ["C", 0.5, 0.3333, 0.226], ["C", 0.6667, 0.6667, 0.226], ["C", 0.8333, 0.0, 0.226], ["C", 0.6667, 0.1667, 0.226], ["C", 0.8333, 0.5, 0.226], ["C", 0.0, 0.8333, 0.226], ["C", 0.0, 0.3333, 0.226], ["H", 0.1667, 0.6667, 0.2486], ["H", 0.3333, 0.0, 0.2486], ["H", 0.1667, 0.1667, 0.2486], ["H", 0.3333, 0.5, 0.2486], ["H", 0.5, 0.8333, 0.2486], ["H", 0.5, 0.3333, 0.2486], ["H", 0.6667, 0.6667, 0.2486], ["H", 0.8333, 0.0, 0.2486], ["H", 0.6667, 0.1667, 0.2486], ["H", 0.8333, 0.5, 0.2486], ["H", 0.0, 0.8333, 0.2486], ["H", 0.0, 0.3333, 0.2486], ["Si", 0.552, 0.8449, 0.909], ["Dy", 0.1501, 0.2615, 0.8321], ["O", 0.3414, 0.0542, 0.7803], ["O", 0.4827, 0.5114, 0.6126], ["O", 0.1116, 0.404, 0.7963], ["O", 0.0631, 0.1587, 0.7354], ["O", 0.9, 0.8617, 0.7879], ["O", 0.3873, 0.0538, 0.7032], ["O", 0.4018, 0.8125, 0.9242], ["O", 0.9026, 0.6256, 0.8642], ["Si", 0.5124, 0.3085, 0.8371], ["Si", 0.6272, 0.3892, 0.9324], ["O", 0.6256, 0.5947, 0.791], ["Si", 0.1676, 0.4939, 0.9535], ["O", 0.6308, 0.2735, 0.724], ["O", 0.36, 0.6323, 0.8069], ["Si", 0.8253, 0.1012, 0.9321], ["O", 0.3089, 0.6349, 0.9667], ["O", 0.6811, 0.3557, 0.6176], ["O", 0.716, 0.3386, 0.9136], ["O", 0.1476, 0.9738, 0.7408], ["Dy", 0.6833, 0.4154, 0.7586], ["O", 0.3535, 0.0247, 0.9236], ["O", 0.1338, 0.3293, 0.8726], ["O", 0.5749, 0.2896, 0.6701], ["O", 0.3447, 0.2548, 0.7345], ["O", 0.5403, 0.8363, 0.8754], ["Si", 0.2359, 0.976, 0.6849], ["O", 0.8723, 0.1943, 0.711], ["O", 0.0202, 0.9895, 0.9658], ["O", 0.834, 0.3243, 0.6603], ["Si", 0.3915, 0.4256, 0.7365], ["O", 0.1116, 0.4952, 0.6796], ["O", 0.0914, 0.8133, 0.684], ["O", 0.8579, 0.2033, 0.8053], ["O", 0.2113, 0.8357, 0.9644], ["O", 0.8111, 0.6821, 0.613], ["Dy", 0.7229, 0.2213, 0.8816], ["O", 0.1992, 0.3613, 0.6135], ["O", 0.9759, 0.0416, 0.8328], ["O", 0.1836, 0.8455, 0.612], ["Si", 0.02, 0.9762, 0.9317], ["O", 0.6821, 0.5598, 0.9249], ["O", 0.1705, 0.6641, 0.8538], ["O", 0.3184, 0.864, 0.7426], ["O", 0.1716, 0.0848, 0.6917], ["Si", 0.0605, 0.3758, 0.8963], ["O", 0.6671, 0.0248, 0.9157], ["O", 0.9167, 0.1367, 0.6627], ["Si", 0.937, 0.7295, 0.7799], ["O", 0.3288, 0.6466, 0.6125], ["O", 0.6557, 0.8126, 0.6121], ["O", 0.3273, 0.1406, 0.6116], ["Si", 0.0012, 0.5583, 0.8559], ["O", 0.3137, 0.9871, 0.6555], ["O", 0.5061, 0.7742, 0.748], ["O", 0.1654, 0.3497, 0.9662], ["O", 0.1695, 0.4882, 0.9195], ["Si", 0.4833, 0.0916, 0.7987], ["Si", 0.901, 0.0523, 0.6337], ["Dy", 0.6835, 0.7522, 0.7561], ["O", 0.3475, 0.2688, 0.8353], ["O", 0.7674, 0.7624, 0.8374], ["Dy", 0.806, 0.712, 0.8893], ["O", 0.6041, 0.0839, 0.7787], ["O", 0.3509, 0.5297, 0.6594], ["O", 0.1084, 0.7908, 0.7804], ["Si", 0.7128, 0.6085, 0.8192], ["O", 0.8295, 0.1496, 0.9642], ["O", 0.1699, 0.1185, 0.9212], ["Si", 0.3517, 0.7357, 0.7364], ["O", 0.9611, 0.4328, 0.8807], ["O", 0.6398, 0.093, 0.6838], ["O", 0.9223, 0.2414, 0.9124], ["O", 0.5155, 0.5305, 0.9661], ["O", 0.8297, 0.5512, 0.6627], ["O", 0.0169, 0.0474, 0.6119], ["O", 0.6551, 0.656, 0.6615], ["Si", 0.2723, 0.5404, 0.6884], ["Si", 0.8156, 0.1888, 0.679], ["O", 0.832, 0.909, 0.7167], ["O", 0.7118, 0.9273, 0.8056], ["Si", 0.8919, 0.0744, 0.728], ["Dy", 0.8469, 0.7506, 0.688], ["Si", 0.8485, 0.9088, 0.8173], ["O", 0.8048, 0.0395, 0.758], ["O", 0.4477, 0.9859, 0.8245], ["Si", 0.1869, 0.1253, 0.7253], ["O", 0.5606, 0.2314, 0.8598], ["O", 0.5567, 0.2686, 0.805], ["Si", 0.7418, 0.0688, 0.7865], ["O", 0.3409, 0.7024, 0.7025], ["O", 0.9368, 0.4439, 0.8292], ["Si", 0.7227, 0.3834, 0.6517], ["O", 0.0241, 0.4961, 0.9654], ["O", 0.3348, 0.4377, 0.7678], ["O", 0.9859, 0.8327, 0.9153], ["O", 0.8822, 0.9939, 0.9231], ["Si", 0.5559, 0.1774, 0.6965], ["O", 0.4947, 0.9946, 0.9663], ["O", 0.3006, 0.4465, 0.7116], ["O", 0.6203, 0.4841, 0.8417], ["Si", 0.7232, 0.7393, 0.633], ["Si", 0.6534, 0.6702, 0.9497], ["Si", 0.2674, 0.5308, 0.7815], ["Si", 0.2322, 0.9196, 0.761], ["Si", 0.3593, 0.9084, 0.9448], ["O", 0.8521, 0.8918, 0.6484], ["Si", 0.3269, 0.1565, 0.933], ["O", 0.877, 0.4148, 0.7728], ["O", 0.4728, 0.9966, 0.6123], ["O", 0.0058, 0.5171, 0.6136], ["Si", 0.3279, 0.9972, 0.6227], ["O", 0.2271, 0.6007, 0.7551], ["O", 0.8619, 0.6195, 0.8064], ["Dy", 0.0563, 0.6183, 0.6534], ["O", 0.458, 0.3078, 0.9224], ["O", 0.8508, 0.6629, 0.7505], ["O", 0.5659, 0.5269, 0.7349], ["O", 0.8203, 0.1187, 0.6138], ["Dy", 0.3873, 0.7778, 0.8406], ["O", 0.6518, 0.3522, 0.9646], ["O", 0.6177, 0.7396, 0.9187], ["O", 0.3289, 0.1627, 0.967], ["Si", 0.944, 0.3793, 0.799], ["O", 0.6579, 0.8132, 0.9668], ["O", 0.805, 0.6887, 0.9662], ["Si", 0.3389, 0.5093, 0.6262]]}, "definitions": "The barrier for holes is the channel's valence edge less the insulator's, and that for electrons is the insulator's conduction edge less the channel's. By our own rule, the glass's valence edge passes over one filled level for every 20 anions, which in oxides usually puts it 0.2 to 0.7 eV under the highest, and with nitrogen can put it further. Its conduction edge passes over up to as many empty levels that are spread over fewer than ten atoms.", "run_times": ["r²SCAN and HSE06 on the channel's crystal in our DFT code (8 atoms): 8 s on 16 vCPUs (Intel Xeon).", "melt, quench and vibrations of the glass with PET-MAD, 6 runs (116 atoms): 1,888 to 2,020 s each on 4 vCPUs (AMD EPYC).", "r²SCAN relaxation of the glass in our DFT code, 6 runs (116 atoms): 242 to 491 s each on 16 vCPUs (AMD EPYC, Intel Xeon).", "levels of the glass in our DFT code, once with HSE06 and twice with dielectric-dependent PBE0, 6 runs (116 atoms): 271 to 498 s each on 16 vCPUs (AMD EPYC, Intel Xeon).", "melt and quench of the insulator on the channel with PET-MAD, 10 runs (296 atoms): 737 to 2,373 s each on 16 vCPUs (AMD EPYC, Intel Xeon).", "r²SCAN relaxation of the stack in our DFT code, 10 runs (392 atoms): 191 to 726 s each on 16 vCPUs (AMD EPYC, Intel Xeon)."]}